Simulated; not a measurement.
{"fragment": "OOH", "formula": "HO2", "covered_by": "PhEt*, 2 in the cell, or 1.3 a nm²", "abbreviations": {"PhEt": "ethylbenzene, C8H10"}, "face": "Ru(0001)", "about": "Part of a network of reactions for the thermal atomic layer deposition of Ru on itself. The slab was cut from the crystal at rev-vdW-DF2's lattice (a = 2.711, c = 4.276 Å), and is 6.4 Å thick, with its lowest 50% of atoms held. In rev-vdW-DF2's tests of this slab with Cl, CO and an adatom, a finer k-mesh than the energies' moved an energy of adsorption by up to 0.01 eV (0.5%), a wider cell (where the site was the same) by 0.01 eV (0.6%), and more held layers by 0.07 eV (3.3%), where the percentages are of those energies' mean size.", "method": "Plane-wave PAW DFT in our DFT code. rev-vdW-DF2 made the structures and vibrations, from starts that learned potentials proposed, and r²SCAN+rVV10, optB88-vdW and RPBE are single points on those structures. optB88-vdW is close kin to rev-vdW-DF2, so their agreement shows little. RPBE has no dispersion, so it binds large fragments too weakly, to the slab and to each other. A star marks what is adsorbed. Energies are electronic, with no zero-point energy unless they say so. PET-MAD ran with D3 dispersion. The slab is Ru100, with its lowest 50 atoms held, in a cell of 1.59 nm² by 25 Å, with a dipole correction. Its k-mesh is 2×2 shifted for structures and 3×3 shifted for energies, which are extrapolated from a Gaussian smearing of 0.2 eV. Each energy had a search for lower electronic states. rev-vdW-DF2's also tested for a magnet, and the other methods have spin only where it found one. In a bond or a structure the slab's atoms are marked (s) and the layer's (l), and z is from the slab's highest atom under the layer alone. Atoms count as bonded within 1.22 times the sum of their covalent radii plus 0.1 Å, and hollows of different stacking aren't told apart. The layer's copies are spectators, and whatever the equation names is added to them. Every structure has that same count, which stay whole on the slab but are arranged anew, and its energy is taken against the layer alone, as its own search arranged it, which needn't be the lowest way. What is added can squeeze the spectators into the rest of a small cell, which can cost more than on a wide face at this coverage. Only a metal atom that is added, bare or in a complex, may bond to spectators, and not if one of its ligands is their like. Any other bond to one counts as another species, and so as another step. Whether such a layer would form, or last at a process's temperature, isn't tested here.", "the_layer_alone_in_rev-vdW-DF2": {"copies_by_their_bonds": {"C to 1 Ru (×5)": 2}}, "known_errors": ["Against 9 binding energies of H, O and small molecules on Ru, Rh and Ir, derived from measurements, the mean absolute error was 0.33 eV (29% of the mean size) in rev-vdW-DF2, 0.49 (43%) in r²SCAN+rVV10, 0.33 (29%) in optB88-vdW and 0.29 (25%) in RPBE. In rev-vdW-DF2, all of them were too strong. RPBE's error is mostly that of NH₃ and two alkanes, which it binds too weakly or not at all. In rev-vdW-DF2, 7 differences between them of over 0.2 eV (0.61 on average) were 25% off, and 100% had the right sign. So rev-vdW-DF2 missed our pass mark (0.2 eV and 25%, with differences under 50% off and 85% right in sign). Trends between faces are barely tested. No measured case had a halogen, a precursor or a large ligand, or was on Mo or a compound.", "That check is of clean faces. Among spectators only two values were checked, water's binding among O on Ru and CO's barrier to burning among O on Rh (with 0.44 of a layer, against the measured 0.5), and the mean absolute error was 0.18 eV (20% of the mean size) in rev-vdW-DF2, 0.33 (37%) in r²SCAN+rVV10, 0.18 (21%) in optB88-vdW and 0.27 (30%) in RPBE. These are too few for a pass.", "A lower arrangement may exist. A fragment that is no step's reactant has seldom had such a start.", "Of 161 random states and tops on covered faces, a search twice as long from another seed found one lower by over 0.1 eV for 29 (18%), by 1.12 eV at most, and only a higher one for 25. It found one for 1 of the 2 that had none.", "In 14 random cases with no spin in the narrower cells, VASP's r²SCAN+rVV10 gave the saddles' heights over their two ends within 0.008 eV of this program's on average (1.0% of their mean size), and 0.04 eV at worst."], "search": "The learned potential PET-MAD relaxed 69 starts, and then 32 changes to the lowest. Some were set aside, as it broke up (56 starts); it bonded to a spectator (6 starts); a spectator broke up (5 starts). Another learned potential relaxed the lowest again. DFT relaxed 2 of the proposed structures.", "outcome": "No minimum was found in which it and the layer both stay whole, with no bond between them that would count as another species. In rev-vdW-DF2 the lowest of the starts that broke gave OH* + O*.", "run_times": ["a search for a fragment's layers with the learned potential PET-MAD (208 atoms): 3,954 s on 16 vCPUs (AMD EPYC).", "anneals by molecular dynamics, and relaxations with a learned potential, and not DFT (136 atoms): 114 s on one shared H100.", "relaxations with a learned potential, and not DFT, 2 runs (136 to 139 atoms): 1 to 2 s each on one shared H100.", "rev-vdW-DF2 relaxation of a slab in our DFT code, 6 runs (136 to 139 atoms): 252 to 2,913 s each on 16 vCPUs (AMD EPYC, Intel Xeon).", "rev-vdW-DF2 single point on a slab in our DFT code, with a search for lower electronic states, 2 runs (136 atoms): 80 to 973 s each on 16 vCPUs (AMD EPYC).", "a search for a fragment's poses with the learned potential PET-MAD (103 atoms): 250 s on 16 vCPUs (Intel Xeon).", "a search for a fragment's poses among spectators with the learned potential PET-MAD (139 atoms): 750 s on 16 vCPUs (Intel Xeon).", "r²SCAN+rVV10 single point on a slab in our DFT code, with a search for lower electronic states (136 atoms): 437 s on 16 vCPUs (AMD EPYC).", "optB88-vdW single point on a slab in our DFT code, with a search for lower electronic states (136 atoms): 120 s on 16 vCPUs (AMD EPYC).", "RPBE single point on a slab in our DFT code, with a search for lower electronic states (136 atoms): 109 s on 16 vCPUs (AMD EPYC)."]}